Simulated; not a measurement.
{"formula": "BaSnO3", "space_group": "Pm-3m", "property": "the elastic constants, and the bulk, shear and Young's moduli", "method": {"name": "small strains, starting from the crystal as relaxed in vdW-DF3-opt2", "program": "VASP 6.6.1", "run_in": "vdW-DF3-opt2", "as_run": ["VASP strained the relaxed crystal, in vdW-DF3-opt2."], "in_general": "The cell is strained slightly along each independent direction, its atoms are relaxed, and the elastic constants are read from the stresses, in the ground state's own method and magnetic order. The moduli are Hill's means for a dense polycrystal at 0 K. They say how a perfect crystal gives at first, and nothing of when it yields or breaks. Our DFT code, VASP or ABINIT gives the forces and stresses, and our own scripts fit the constants to them. Outside our DFT code they also relax the atoms, and they correct VASP's stress for its cutoff."}, "notes": ["VASP strained the relaxed crystal, in vdW-DF3-opt2."], "structure": {"cell": {"a": 4.141}, "sites": [["Ba", "1a", 0, 0, 0], ["Sn", "1b", 0.5, 0.5, 0.5], ["O", "3c", 0, 0.5, 0.5]], "relaxed_in": "vdW-DF3-opt2", "starting_structure": "a measured one from the Crystallography Open Database"}, "values": {"bulk_modulus_in_GPa": 146, "shear_modulus_in_GPa": 96, "Young's_modulus_in_GPa": 237}, "notes_on_the_results": {"notes": ["Elastic constants in GPa (atoms relaxed under strains of about 1%): C₁₁ = 276, C₁₂ = 81.4, C₄₄ = 95.6.", "A polycrystal, by Hill's mean: bulk modulus 146 GPa, shear modulus 96.3 GPa, Young's modulus 237 GPa, Poisson's ratio 0.23."]}, "run_times": {"this_calculation": ["The learned potential PET-OMat, finite-difference Hessian to precondition DFT's relaxation, 2 runs (5 atoms): 1 s each on 4 vCPUs (AMD EPYC).", "VASP, vdW-DF3-opt2 relaxation in a fixed cell for the elastic constants, 2 runs (5 atoms, 686 k-points, 1 step): 46 to 49 s each on 16 vCPUs.", "Together these used 25 vCPU-minutes."]}}